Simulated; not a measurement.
{"series": "recombinative desorption, as the face changes (reaction: H* + H* → H₂(g); crystal: 4H-SiC; cover of the other sites: H; site: an atom of a step's edge and the lower terrace's nearest)", "what_changes": "the face", "about": "These values are gathered from the members' own records, and the series may have further members that aren't given here. A pair of members is compared in the methods that have both. The methods disagree on it if two put it in opposite orders, each by more than any stated margin, and it's otherwise too close to tell if one is within that margin. Signs are counted likewise. A percentage is null where the mean size is within the margin. Agreement between methods doesn't show that they're right.", "quantities": [{"quantity": "the reaction energy, in eV", "methods_and_checks": ["Plane-wave PAW DFT on slabs in the DFT code, with no zero-point terms. A learned potential proposed the structures, r²SCAN+rVV10 converged them, and any other method is a single point on those. This sort of step missed our check against measurements. Against 6 measured barriers to the desorption of H₂ from Si, Ge and diamond, and of HCl and HBr from Ge, with zero-point terms added and the lowest of our mechanisms for each, r²SCAN+rVV10 was off by 0.33 eV on average (15% of their mean size), and too high in 4. On the same structures the error was 0.34 eV (15%) in HSE06-D3(BJ), 0.43 eV (19%) in rev-vdW-DF2, 0.49 eV (21%) in RPBE. Of 8 differences over 0.3 eV between those cases, r²SCAN+rVV10 had the right sign in 8, and was off by 0.63 eV (39%) on average. Most of the references rest on desorption peaks with an assumed prefactor, and are uncertain by about 15%. The largest misses, on diamond, are each for one mechanism. RPBE has no dispersion term, so can put a state that dispersion binds, as it does a large adsorbed molecule, far too high. The methods' agreement is therefore also counted without it."], "members": [{"member": "(000-1) with bilayer steps, at an atom of a step's edge and the lower terrace's nearest (Si–H and C–H)", "note": "Its own record lists a doubt.", "r²SCAN+rVV10": 3.57, "HSE06-D3(BJ)": 3.82, "rev-vdW-DF2": 3.48, "RPBE": 3.24}, {"member": "(0001) with bilayer steps, at an atom of a step's edge and the lower terrace's nearest (C–H and Si–H)", "r²SCAN+rVV10": 3.65, "HSE06-D3(BJ)": 3.91, "rev-vdW-DF2": 3.59, "RPBE": 3.33}], "agreement": {"margin": 0.03, "all methods but RPBE": {"on_each_member's_sign": {"agree": 2, "disagree": 0}, "on_each_pair's_order": {"agree": 1, "disagree": 0}}, "all methods": {"on_each_member's_sign": {"agree": 2, "disagree": 0}, "on_each_pair's_order": {"agree": 1, "disagree": 0}}, "HSE06-D3(BJ) against r²SCAN+rVV10": {"on_each_member's_sign": {"agree": 2, "disagree": 0}, "on_each_pair's_order": {"agree": 1, "disagree": 0}, "mean_difference": 0.255, "mean_absolute_difference_as_percent_of_the_mean_size": 7.1, "mean_absolute_difference_in_changes_between_members_as_percent_of_their_mean_size": 12.5}, "rev-vdW-DF2 against r²SCAN+rVV10": {"on_each_member's_sign": {"agree": 2, "disagree": 0}, "on_each_pair's_order": {"agree": 1, "disagree": 0}, "mean_difference": -0.075, "mean_absolute_difference_as_percent_of_the_mean_size": 2.1, "mean_absolute_difference_in_changes_between_members_as_percent_of_their_mean_size": 37.5}, "RPBE against r²SCAN+rVV10": {"on_each_member's_sign": {"agree": 2, "disagree": 0}, "on_each_pair's_order": {"agree": 1, "disagree": 0}, "mean_difference": -0.325, "mean_absolute_difference_as_percent_of_the_mean_size": 9.0, "mean_absolute_difference_in_changes_between_members_as_percent_of_their_mean_size": 12.5}}}]}